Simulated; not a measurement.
{"formula": "Ag2Zn", "space_group": "I4/mmm", "property": "plasma frequency and Fermi velocity", "method": {"name": "r²SCAN", "program": "The DFT code and BoltzTraP2 26.3.1", "known_error": "In our tests on 28 metals, its plasma frequencies missed the measured ones by 13% in the median and were mostly too high, most of all in the magnets Fe and FeSn, at 1.7 and 2.6 times the measured."}, "notes": ["BoltzTraP2 interpolated the bands from 351 irreducible k-points. The sums over the Fermi surface are at 300 K, without spin–orbit coupling. The plasma frequency is Drude's, unscreened. All electrons are taken to have one mean free path λ, which isn't calculated. Correlations that make electrons heavier are left out."], "structure": {"cell": {"a": 2.921, "c": 11.344}, "sites": [["Ag", "4e", 0, 0, 0.3412], ["Zn", "2a", 0, 0, 0]], "relaxed_in": "r²SCAN", "starting_structure": "a calculated one from the Alexandria database"}, "values": {"plasma_frequency_eV": 8.92, "rms_fermi_velocity_1e5_m_per_s": 13.2, "resistivity_times_mean_free_path_1e-16_ohm_m2": 8.58, "lowest_plasma_frequency_eV": 8.89, "highest_plasma_frequency_eV": 8.98, "resistivity_times_mean_free_path_along_best_axis_1e-16_ohm_m2": 8.28, "resistivity_times_mean_free_path_along_worst_axis_1e-16_ohm_m2": 9.26}, "ground_state": {"method": "r²SCAN", "program": "dft", "energy_above_hull_meV_per_atom": 13, "magnetic_order": "none"}, "notes_on_the_results": {"notes": ["The plasma frequency is 8.89 eV in the ab plane and 8.98 along c, with a root mean square of 8.92. On their own k-mesh, these sums have 0.28 states per eV and atom at the Fermi level.", "The resistivity times λ is 8.28 × 10⁻¹⁶ Ω m² in the ab plane and 9.26 along c, with a harmonic mean of 8.58.", "The remaining notes are on the crystal's structure and ground state.", "The crystal's relaxation began in space group Cmcm with 6 atoms in the primitive cell, and ended within 0.03 Å of the higher symmetry of space group I4/mmm.", "The crystal lies 13 meV per atom above another structure of this formula, one from Alexandria in space group P-62m."]}, "run_times": {"this_property": ["r²SCAN single point with band energies, 3 runs (3 atoms, 1,125 k-points): from 11 s (bands at 320 k-points) to 18 s (bands at 351 k-points) on 4 vCPUs (Intel Xeon), summing to 45 s.", "BoltzTraP2, band interpolation and Boltzmann transport, 2 runs (3 atoms, 3 bands): 7 s (157 irreducible k-points) and 7 s (351 irreducible k-points) on 4 vCPUs (Intel Xeon).", "Together these used 3.9 vCPU-minutes."]}}